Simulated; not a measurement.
{"formula": "La6Al2O", "space_group": "Fm-3m", "property": "Bader charges", "method": {"name": "r²SCAN, with Bader's analysis of the density", "program": "our DFT code", "known_error": "In our tests on over 100 crystals, our DFT code's and VASP's mean charges of an element differed by 0.01 e in the median, and by about 0.3 e at most, in perchlorates, where our DFT code's match a calculation with all the electrons."}, "notes": ["A Bader charge is not an oxidation state: in a salt it's usually smaller, and in an alloy it also counts how the atoms share the space.", "Our own script averages the atoms' charges, and gives any maximum of the density on a bond between two like atoms of a non-metal or metalloid to those atoms.", "Electrons between the atoms, as in an electride, count as an atom's unless the density has a maximum there."], "values": {"mean_charges_e": {"La": 0.88, "Al": -1.71, "O": -1.46}, "mean_basin_volumes_Å3": {"La": 27.6, "Al": 39.0, "O": 11.8}, "electrons_outside_the_atoms_per_formula_unit": 0.38}, "structure": {"cell": {"a": 10.111}, "sites": [["La", "24e", 0.2482, 0, 0], ["Al", "8c", 0.25, 0.25, 0.25], ["O", "4a", 0, 0, 0]], "relaxed_in": "r²SCAN", "starting_structure": "a calculated one from the Alexandria database"}, "ground_state": {"method": "r²SCAN", "program": "our DFT code", "energy_above_hull_meV_per_atom": 121, "magnetic_order": "none"}, "notes_on_the_results": {"notes": ["The density has maxima away from the nuclei, whose 0.38 electrons per formula unit belong to no atom."]}, "run_times": {"this_property": ["Our DFT code, r²SCAN single point with Bader charges (9 atoms, 7×7×7 k-mesh): 14 s on 4 vCPUs (AMD EPYC)."]}}